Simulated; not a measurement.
{"formula": "NpPd2Si2", "space_group": "I4/mmm", "property": "altermagnetism and spin splitting", "method": {"name": "r²SCAN", "program": "dft", "known_error": "Its classing of a given order agreed with a second analysis for all 137 antiferromagnets in our tests, so it is as sure as the calculated order and structure."}, "notes": ["These values belong to the calculated collinear order, which may well not be the real one, and another order would have others.", "In the calculated order, spins are opposed in half of the Np–Np pairs at 4.16 Å and in half at 5.83 Å. The real crystal's pattern can be another.", "The values leave out spin–orbit coupling.", "The remaining notes are on the crystal's structure and ground state.", "A partly filled 5f shell has several states in r²SCAN, and a calculation can end in one that is up to 0.1 eV per atom above the lowest, with another gap and another ranking of the magnetic orders. In our tests, r²SCAN's volumes for metals with moments on uranium, plutonium or americium ran from 6% too small to 15% too large.", "The moments on neptunium are the spins alone, without the orbital moment, which opposes the spin and is usually as large or larger. The real moments on neptunium, and their order, may be quite different, and in many such metals they vanish.", "DFT can miss strong correlation in the 5f bands of neptunium, so the real states at the Fermi level may be quite different.", "r²SCAN can give a metal moments that are too large, or that the real one lacks, and can choose the wrong order."], "caution": "The crystal's structure or ground state is in some doubt; see the notes after the results.", "structure": {"cell": {"a": 4.161, "c": 10.06}, "sites": [["Np", "2a", 0, 0, 0], ["Pd", "4d", 0, 0.5, 0.25], ["Si", "4e", 0, 0, 0.3836]], "relaxed_in": "r²SCAN", "starting_structure": "a calculated one from the Materials Project"}, "values": {"is_altermagnet": false, "largest_spin_moment_within_a_sphere_μB": 3.72}, "ground_state": {"method": "r²SCAN", "program": "dft", "energy_above_hull_meV_per_atom": 0, "magnetic_order": "antiferromagnetic"}, "notes_on_the_results": {"notes": ["It isn't an altermagnet, since a translation takes one spin's atoms to the other's, which makes the two spins' bands the same at every k-point. None of the orders that were searched is one.", "The remaining notes are on the crystal's structure and ground state.", "Learned potentials relaxed some other structures of this formula and put them higher, and DFT didn't calculate them, so one may still be lower.", "In its magnetic order, a distortion strains the crystal by up to 0.7%, which is averaged out in the structure that is given."]}}